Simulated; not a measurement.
{"formula": "LaPtSn", "space_group": "Pnma", "property": "shifts of the vibrations at Γ with pressure", "method": {"name": "harmonic modes at Γ, from force constants by perturbation theory in r²SCAN, in cells with 2% less and more volume, with the shape and atoms relaxed", "program": "The DFT code, with our own scripts for the modes and their slopes", "known_error": "In our only test on a metal, Sb, the slope was nearly twice the measured one, while in 14 insulators without moments, half of 62 measured slopes, all under 10 cm⁻¹ per GPa, were met within 0.4."}, "notes": ["A Grüneisen parameter is −d ln ν/d ln V, and a slope is that times the frequency over the bulk modulus, both at zero pressure and 0 K.", "In our tests, two codes' Grüneisen parameters differed by up to 0.15 for lines above 170 cm⁻¹, and mostly by up to 0.4 for those from 90 to 150, and none under 90 was compared. For a line near 90 cm⁻¹ that pressure softens fast, they were −5.9 and −4.4.", "In our tests on 20 non-magnetic metals in r²SCAN, 1.5 times the k-points along each axis changed the highest line's Grüneisen parameter by 3% or less in 18, and by 10 and 14% in the other two.", "The k-points can move a metal's low modes far: in our tests a denser mesh raised one by half in one metal, and made a large imaginary one real in another.", "The values leave out spin–orbit coupling.", "The remaining notes are on the crystal's structure and ground state.", "A real form can lie above another if it is made at high pressure or temperature. DFT can also misrank two forms, as r²SCAN puts rutile above anatase, and hcp Co above bcc."], "caution": "Some of these results are doubtful; see the notes after them.", "structure": {"cell": {"a": 7.624, "b": 4.694, "c": 8.106}, "sites": [["La", "4c", 0.0154, 0.25, 0.1954], ["Pt", "4c", 0.2921, 0.25, 0.9092], ["Sn", "4c", 0.1749, 0.25, 0.5835]], "relaxed_in": "r²SCAN", "starting_structure": "a calculated one from the Materials Project"}, "values": {"highest_mode_slope_cm-1_per_GPa": 2.9, "highest_mode_gruneisen_parameter": 1.62, "least_gruneisen_parameter_of_modes_from_50_cm-1": 1.6, "modes": [{"frequency_cm-1": 57, "symmetry": "B1g", "allowed_in": "Raman", "gruneisen_parameter": 2.8, "slope_cm-1_per_GPa": 1.6, "kinetic_energy_and_motion": "Pt 55%, Sn 24%, La 21%"}, {"frequency_cm-1": 61, "symmetry": "Ag", "allowed_in": "Raman", "gruneisen_parameter": 2.4, "slope_cm-1_per_GPa": 1.5, "kinetic_energy_and_motion": "Pt 71%, La 18%"}, {"frequency_cm-1": 61, "symmetry": "Au", "allowed_in": "neither Raman nor infrared", "gruneisen_parameter": 2.0, "slope_cm-1_per_GPa": 1.2, "kinetic_energy_and_motion": "Pt 74%, Sn 19%"}, {"frequency_cm-1": 61, "symmetry": "B1u", "allowed_in": "infrared", "gruneisen_parameter": 3.4, "slope_cm-1_per_GPa": 2.1, "kinetic_energy_and_motion": "Pt 95%"}, {"frequency_cm-1": 61, "symmetry": "Ag", "allowed_in": "Raman", "gruneisen_parameter": 1.9, "slope_cm-1_per_GPa": 1.2, "kinetic_energy_and_motion": "Pt 69%, Sn 23%"}, {"frequency_cm-1": 65, "symmetry": "B3g", "allowed_in": "Raman", "gruneisen_parameter": 2.0, "slope_cm-1_per_GPa": 1.3, "kinetic_energy_and_motion": "Pt 80%, Sn 20%"}, {"frequency_cm-1": 66, "symmetry": "B2g", "allowed_in": "Raman", "gruneisen_parameter": 3.8, "slope_cm-1_per_GPa": 2.6, "kinetic_energy_and_motion": "Pt 63%, La 25%"}, {"frequency_cm-1": 69, "symmetry": "B3u", "allowed_in": "infrared", "gruneisen_parameter": 5.2, "slope_cm-1_per_GPa": 3.7, "kinetic_energy_and_motion": "Pt 57%, La 29%"}, {"frequency_cm-1": 78, "symmetry": "Ag", "allowed_in": "Raman", "gruneisen_parameter": 3.0, "slope_cm-1_per_GPa": 2.4, "kinetic_energy_and_motion": "La 48%, Pt 26%, Sn 25%"}, {"frequency_cm-1": 78, "symmetry": "B3u", "allowed_in": "infrared", "gruneisen_parameter": 2.0, "slope_cm-1_per_GPa": 1.6, "kinetic_energy_and_motion": "La 64%, Pt 22%"}, {"frequency_cm-1": 80, "symmetry": "B1u", "allowed_in": "infrared", "gruneisen_parameter": 2.6, "slope_cm-1_per_GPa": 2.1, "kinetic_energy_and_motion": "Sn 56%, La 36%"}, {"frequency_cm-1": 81, "symmetry": "B2g", "allowed_in": "Raman", "gruneisen_parameter": 2.1, "slope_cm-1_per_GPa": 1.8, "kinetic_energy_and_motion": "Pt 56%, La 23%, Sn 20%"}, {"frequency_cm-1": 86, "symmetry": "Ag", "allowed_in": "Raman", "gruneisen_parameter": 2.3, "slope_cm-1_per_GPa": 2.0, "kinetic_energy_and_motion": "La 79%"}, {"frequency_cm-1": 91, "symmetry": "Au", "allowed_in": "neither Raman nor infrared", "gruneisen_parameter": 1.7, "slope_cm-1_per_GPa": 1.6, "kinetic_energy_and_motion": "La 91%"}, {"frequency_cm-1": 92, "symmetry": "B3u", "allowed_in": "infrared", "gruneisen_parameter": 2.6, "slope_cm-1_per_GPa": 2.4, "kinetic_energy_and_motion": "Pt 70%, La 27%"}, {"frequency_cm-1": 93, "symmetry": "B2g", "allowed_in": "Raman", "gruneisen_parameter": 2.1, "slope_cm-1_per_GPa": 2.0, "kinetic_energy_and_motion": "Pt 71%, La 20%"}, {"frequency_cm-1": 94, "symmetry": "B1g", "allowed_in": "Raman", "gruneisen_parameter": 1.6, "slope_cm-1_per_GPa": 1.6, "kinetic_energy_and_motion": "La 60%, Pt 36%"}, {"frequency_cm-1": 95, "symmetry": "B2u", "allowed_in": "infrared", "gruneisen_parameter": 2.6, "slope_cm-1_per_GPa": 2.6, "kinetic_energy_and_motion": "La 57%, Pt 43%"}, {"frequency_cm-1": 100, "symmetry": "B3g", "allowed_in": "Raman", "gruneisen_parameter": 1.9, "slope_cm-1_per_GPa": 1.9, "kinetic_energy_and_motion": "La 96%"}, {"frequency_cm-1": 101, "symmetry": "B1u", "allowed_in": "infrared", "gruneisen_parameter": 2.9, "slope_cm-1_per_GPa": 3.0, "kinetic_energy_and_motion": "La 45%, Pt 41%"}, {"frequency_cm-1": 112, "symmetry": "B2g", "allowed_in": "Raman", "gruneisen_parameter": 2.1, "slope_cm-1_per_GPa": 2.4, "kinetic_energy_and_motion": "La 68%, Sn 28%"}, {"frequency_cm-1": 123, "symmetry": "B2g", "allowed_in": "Raman", "gruneisen_parameter": 2.1, "slope_cm-1_per_GPa": 2.7, "kinetic_energy_and_motion": "Sn 64%, La 31%"}, {"frequency_cm-1": 126, "symmetry": "B3u", "allowed_in": "infrared", "gruneisen_parameter": 2.2, "slope_cm-1_per_GPa": 2.9, "kinetic_energy_and_motion": "Sn 61%, La 31%"}, {"frequency_cm-1": 136, "symmetry": "B1u", "allowed_in": "infrared", "gruneisen_parameter": 2.0, "slope_cm-1_per_GPa": 2.9, "kinetic_energy_and_motion": "La 72%, Sn 28%"}, {"frequency_cm-1": 141, "symmetry": "Ag", "allowed_in": "Raman", "gruneisen_parameter": 2.2, "slope_cm-1_per_GPa": 3.1, "kinetic_energy_and_motion": "Sn 51%, La 45%"}, {"frequency_cm-1": 150, "symmetry": "Ag", "allowed_in": "Raman", "gruneisen_parameter": 2.1, "slope_cm-1_per_GPa": 3.2, "kinetic_energy_and_motion": "Sn 79%, Pt 19%"}, {"frequency_cm-1": 154, "symmetry": "B3u", "allowed_in": "infrared", "gruneisen_parameter": 1.7, "slope_cm-1_per_GPa": 2.7, "kinetic_energy_and_motion": "Sn 81%, La 19%"}, {"frequency_cm-1": 157, "symmetry": "B1u", "allowed_in": "infrared", "gruneisen_parameter": 1.9, "slope_cm-1_per_GPa": 3.1, "kinetic_energy_and_motion": "Sn 72%, La 16%"}, {"frequency_cm-1": 159, "symmetry": "Au", "allowed_in": "neither Raman nor infrared", "gruneisen_parameter": 1.6, "slope_cm-1_per_GPa": 2.7, "kinetic_energy_and_motion": "Sn 81%, Pt 18%"}, {"frequency_cm-1": 159, "symmetry": "B3g", "allowed_in": "Raman", "gruneisen_parameter": 1.8, "slope_cm-1_per_GPa": 2.9, "kinetic_energy_and_motion": "Sn 76%, Pt 20%"}, {"frequency_cm-1": 162, "symmetry": "B2u", "allowed_in": "infrared", "gruneisen_parameter": 1.6, "slope_cm-1_per_GPa": 2.6, "kinetic_energy_and_motion": "Sn 74%"}, {"frequency_cm-1": 167, "symmetry": "B2g", "allowed_in": "Raman", "gruneisen_parameter": 1.6, "slope_cm-1_per_GPa": 2.6, "kinetic_energy_and_motion": "Sn 68%, La 32%"}, {"frequency_cm-1": 173, "symmetry": "B1g", "allowed_in": "Raman", "gruneisen_parameter": 1.62, "slope_cm-1_per_GPa": 2.9, "kinetic_energy_and_motion": "Sn 72%, La 19%"}], "bulk_modulus_GPa": 98, "percent_change_of_axes_for_1_percent_of_volume": {"a": 0.45, "b": 0.32, "c": 0.24}}, "ground_state": {"method": "r²SCAN", "program": "dft", "energy_above_hull_meV_per_atom": 14, "magnetic_order": "none"}, "notes_on_the_results": {"notes": ["If it's really a metal, free electrons largely hide the infrared lines.", "A separate calculation of its harmonic spectrum, by frozen waves, found no imaginary mode at its own wavevectors.", "The remaining notes are on the crystal's structure and ground state.", "The crystal lies 14 meV per atom above another structure of this formula, one from the Materials Project in space group P-62m."]}, "run_times": {"this_property": ["r²SCAN relaxation in a fixed cell, 6 runs (12 atoms, 320 k-points): from 16 s (2 steps) to 22 s (4 steps) on 16 vCPUs (AMD EPYC), summing to 1.9 min.", "r²SCAN DFPT Γ-point phonons with their ground state, 3 runs (12 atoms, 320 k-points): 17 to 37 min each on 16 vCPUs, summing to 71 min.", "Together these used 19 vCPU-hours."]}}